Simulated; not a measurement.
{"fragment": "Al(CH3CH(CH2)CH3)(iPr-amd)", "formula": "AlC12H26N2", "abbreviations": {"CH3CH(CH2)CH3": "isobutyl, C4H9", "iPr-amd": "N,N'-diisopropylacetamidinate, C8H17N2"}, "face": "NiAl(110)", "about": "Part of a network of reactions for the thermal atomic layer deposition of NiAl on itself. The slab was cut from the crystal at rev-vdW-DF2's lattice (a = 2.881 Å), and is 6.2 Å thick, with its lowest 50% of atoms held and Al and Ni outermost. In rev-vdW-DF2 it had the lowest surface energy of 8 endings of 5 low-index faces that aren't polar, each in its smallest cell, at chemical potentials midway between those of the film's equilibria with its two neighbouring solids. In rev-vdW-DF2's tests of this slab with Cl, CO and an adatom, a finer k-mesh than the energies' moved an energy of adsorption by up to 0.02 eV (1.2%), a wider cell (where the site was the same) by 0.01 eV (1.1%), and more held layers by 0.04 eV (2.9%), where the percentages are of those energies' mean size.", "method": "Plane-wave PAW DFT. rev-vdW-DF2 made the structures and vibrations, from starts that learned potentials proposed, and r²SCAN+rVV10, optB88-vdW and RPBE are single points on those structures. optB88-vdW is close kin to rev-vdW-DF2, so their agreement shows little, and RPBE has no dispersion, so it binds large fragments too weakly. A star marks what is adsorbed. Each fragment is alone in its cell on a clean face, where a film that grows is crowded and rough. Energies are electronic, with no zero-point energy unless they say so. The slab is Al56Ni56, with its lowest 56 atoms held, in a cell of 1.64 nm² by 25 Å, with a dipole correction. Its k-mesh is 2×2 shifted for structures and 3×3 for energies, which are extrapolated from a Gaussian smearing of 0.2 eV. Each energy had a search for lower electronic states. rev-vdW-DF2's also tested for a magnet, and the other methods have spin only where it found one. Free molecules and solids were relaxed in rev-vdW-DF2 too, in cells and meshes of their own, and each method has one cutoff for them and the slab. Atoms count as bonded within 1.22 times the sum of their covalent radii plus 0.1 Å, and hollows of different stacking aren't told apart. Wavenumbers are with the slab held still, so by the reduced mass the stretch of a bond to one of its atoms is too low, by up to about half where that atom is much the lighter.", "search": "The learned potential PET-MAD relaxed 112 starts, which were made by docking it at random sites. It then tried 96 changes to the lowest. Another learned potential relaxed 144 more starts. DFT relaxed 4 of the proposed structures.", "known_errors": ["Against 9 binding energies of H, O and small molecules on Ru, Rh and Ir, derived from measurements, the mean absolute error was 0.33 eV (29% of the mean size) in rev-vdW-DF2, 0.49 (43%) in r²SCAN+rVV10, 0.33 (29%) in optB88-vdW and 0.29 (25%) in RPBE. In rev-vdW-DF2, all of them were too strong. RPBE's error is mostly that of NH₃ and two alkanes, which it binds too weakly or not at all. In rev-vdW-DF2, 7 differences between them of over 0.2 eV (0.61 on average) were 25% off, and 100% had the right sign. So rev-vdW-DF2 missed our pass mark (0.2 eV and 25%, with differences under 50% off and 85% right in sign). Trends between faces are barely tested. No measured case had a halogen, a precursor or a large ligand, or was on Mo or a compound.", "In all 26 whole reactions that were checked against tabulated enthalpies (of metal halides, carbonyls and RuO₄), all four methods put the way from the gaseous precursor to the film too far uphill, by a mean 1.6 to 1.9 eV a molecule (47% to 57% of the mean size). Their spread doesn't show this error, and how it's shared among the steps is unknown.", "A random 75 early fragments were searched again, about three times as hard and from another seed. In rev-vdW-DF2 that found a state over 0.1 eV lower (3% of a mean formation energy) in 6 of them, by at most 0.8 eV. The larger ones among them had had about 50 to 65 starts on PET-MAD, where later ones have 112."], "formation_energy_eV": {"reaction": "Al(solid) + 12 CH4(g) + 2 NH3(g) → Al(CH3CH(CH2)CH3)(iPr-amd)* + 14 H2(g)", "rev-vdW-DF2": 6.43, "r²SCAN+rVV10": 7.48, "optB88-vdW": 5.99, "RPBE": 10.86, "range": "4.87 eV, 63% of their mean size (1.49 eV without RPBE)", "signs": "agree"}, "in_rev-vdW-DF2": {"bonded": "Al to 1 Al and 1 Ni; N to 1 Al", "bonds_to_the_slab_Å": {"Al1–Ni(s)": [2.38], "Al1–Al(s)": [2.95], "N31–Al(s)": [2.18]}, "own_bonds_Å": {"Al1–C2": 1.99, "C2–C5": 1.53, "C5–C7": 1.53, "C5–C11": 1.53, "Al1–C19": 2.46, "C15–C19": 1.49, "Al1–N20": 1.99, "C19–N20": 1.31, "N20–C21": 1.47, "C21–C23": 1.53, "C21–C27": 1.52, "Al1–N31": 2.04, "C19–N31": 1.4, "N31–C32": 1.5, "C32–C34": 1.53, "C32–C38": 1.53}, "bader_charge_e": 0.37, "bader_charges_e": {"Al1": 2.13, "C2": -0.66, "C5": 0.08, "C7": 0.01, "C11": 0.02, "C15": 0.01, "C19": 0.94, "N20": -1.33, "C21": 0.34, "C23": 0.03, "C27": 0.01, "N31": -1.43, "C32": 0.32, "C34": 0.02, "C38": 0.0}, "work_function_eV": {"clean": 4.87, "with_it": 3.83}, "d_band_centre_of_the_bonded_atoms_when_clean_eV": -1.54, "largest_move_of_a_slab_atom_Å": 0.31, "wavenumbers_cm-1": "28 40 50 61 65 70 81 88 107 115 118 128 144 175 179 197 209 211 222 231 245 253 259 271 286 290 310 334 363 377 384 401 417 437 448 488 564 600 608 649 662 766 808 824 864 892 900 905 912 921 933 934 940 974 994 1010 1045 1049 1098 1110 1112 1137 1140 1148 1161 1162 1179 1247 1285 1290 1296 1300 1317 1340 1341 1347 1349 1357 1359 1368 1371 1384 1401 1412 1422 1426 1427 1430 1434 1435 1442 1447 1447 1448 1454 1456 1541 2758 2870 2875 2877 2905 2906 2908 2911 2915 2937 2940 2951 2967 2978 2979 2982 2986 2989 3000 3003 3011 3013 3019 3032 3038 3051", "poses_and_their_eV_above_it_on_the_structures_mesh": [["Al to 1 Al and 1 Ni; N to 1 Al", 0.0], ["Al to 1 Al and 1 Ni", 0.13], ["Al to 1 Al and 1 Ni; N to 1 Al", 0.15]], "structure_Å": "Al1 0.00 0.00 2.21; C2 0.92 -1.21 3.50; H3 0.31 -2.13 3.43; H4 0.76 -0.83 4.53; C5 2.40 -1.59 3.31; H6 2.56 -1.85 2.24; C7 3.35 -0.43 3.63; H8 3.28 -0.16 4.70; H9 3.11 0.47 3.03; H10 4.39 -0.71 3.42; C11 2.78 -2.85 4.10; H12 2.14 -3.69 3.81; H13 2.66 -2.68 5.18; H14 3.83 -3.13 3.91; C15 -2.36 2.91 3.44; H16 -2.13 3.30 4.44; H17 -2.26 3.74 2.71; H18 -3.40 2.57 3.43; C19 -1.43 1.81 3.05; N20 -1.70 0.53 3.11; C21 -2.94 -0.05 3.65; H22 -3.80 0.39 3.11; C23 -3.06 0.23 5.15; H24 -2.19 -0.18 5.68; H25 -3.96 -0.26 5.54; H26 -3.13 1.30 5.38; C27 -2.93 -1.56 3.40; H28 -2.12 -2.04 3.98; H29 -2.78 -1.80 2.34; H30 -3.88 -2.00 3.71; N31 -0.18 2.02 2.47; C32 0.79 2.92 3.18; H33 1.71 2.83 2.58; C34 1.08 2.40 4.59; H35 1.42 1.35 4.58; H36 0.19 2.47 5.23; H37 1.88 3.01 5.05; C38 0.41 4.40 3.23; H39 -0.34 4.61 4.01; H40 1.31 5.00 3.45; H41 0.01 4.75 2.27; Al(s) -0.21 2.25 0.30; Ni(s) -0.16 -0.27 -0.15"}, "run_times": ["a search for a fragment's poses with the learned potential PET-MAD (153 atoms): 1,575 s on 16 vCPUs (AMD EPYC).", "relaxations with a learned potential, and not DFT (153 atoms): 30 s on one shared H100.", "rev-vdW-DF2 relaxation of a slab, 5 runs (112 to 153 atoms): 39 to 692 s each on 16 vCPUs (AMD EPYC, Intel Xeon).", "rev-vdW-DF2 single point on a slab, with a search for lower electronic states, 3 runs (112 to 153 atoms): 30 to 340 s each on 16 vCPUs (AMD EPYC).", "r²SCAN+rVV10 single point on a slab, with a search for lower electronic states, 2 runs (112 to 153 atoms): 181 to 1,175 s each on 16 vCPUs (AMD EPYC, Intel Xeon).", "optB88-vdW single point on a slab, with a search for lower electronic states, 2 runs (112 to 153 atoms): 49 to 259 s each on 16 vCPUs (AMD EPYC, Intel Xeon).", "RPBE single point on a slab, with a search for lower electronic states, 2 runs (112 to 153 atoms): 39 to 103 s each on 16 vCPUs (AMD EPYC, Intel Xeon).", "rev-vdW-DF2 force constants of an adsorbate by finite differences in the DFT code, 7 runs (153 atoms): 951 to 2,441 s each on 16 vCPUs (AMD EPYC, Intel Xeon)."]}